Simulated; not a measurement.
{"formula": "Hf3Zr3NbN8", "space_group": "R-3m", "property": "electric field gradients and quadrupole couplings", "method": {"name": "r²SCAN", "program": "dft", "known_error": "In our tests on 74 crystals, 83 quadrupole couplings of various elements lay typically 10% from the measured ones, and within 25% four times in five, though small ones can be far off."}, "notes": ["The gradients are for atoms at rest. Vzz is the tensor's principal value of largest size. A coupling is the size of eQVzz/h, for the isotope's tabulated quadrupole moment Q (Stone, IAEA, INDC(NDS)-0833, 2021). A site's number counts its element's sites in the structure's order.", "Spin–orbit coupling is left out, which can move the gradients at and beside Hf. In our tests it moved some heavy elements' by next to nothing, and Bi's in Bi₂Se₃ by over half."], "caution": "Some of these results are doubtful; see the notes after them.", "structure": {"cell": {"a": 6.373, "c": 15.659}, "sites": [["Hf", "9d", 0.5, 0, 0.5], ["Zr", "9e", 0.5, 0, 0], ["Nb", "3b", 0, 0, 0.5], ["N", "6c", 0, 0, 0.247], ["N", "18h", 0.1612, 0.8388, 0.578]], "relaxed_in": "r²SCAN", "starting_structure": "a calculated one from the Alexandria database"}, "values": {"sites": {"Hf": {"Vzz_1e21_V_per_m2": 2.49, "asymmetry": 0.33, "isotope": "177Hf", "quadrupole_coupling_size_MHz": 203, "highest_NQR_line_MHz": 43.0}, "Zr": {"Vzz_1e21_V_per_m2": -1.0, "asymmetry": 0.12, "isotope": "91Zr", "quadrupole_coupling_size_MHz": 4.24, "highest_NQR_line_MHz": 1.27}, "Nb": {"Vzz_1e21_V_per_m2": 0.72, "asymmetry": 0.0, "Vzz_axis": "along c", "isotope": "93Nb", "quadrupole_coupling_size_MHz": 5.6, "highest_NQR_line_MHz": 0.933}, "N1": {"Vzz_1e21_V_per_m2": -0.02}, "N2": {"Vzz_1e21_V_per_m2": -0.32, "asymmetry": 0.15, "isotope": "14N", "quadrupole_coupling_size_MHz": 0.158, "highest_NQR_line_MHz": 0.124}}}, "ground_state": {"method": "r²SCAN", "program": "dft", "energy_above_hull_meV_per_atom": 51, "magnetic_order": "none"}, "notes_on_the_results": {"notes": ["By Löwdin's projections, Nb's d orbitals hold 3.64 electrons, and dxy + dx²−y² − (dxz + dyz)/2 − dz² is −0.02, with z along the axis of Vzz. These counts move charge from anions to cations, so they compare only between sites with like neighbours, and to about 0.03 electron. A positive imbalance makes Vzz more positive, but uneven p orbitals, which aren't counted, often outweigh it.", "At Hf, Zr, N1 and N2, a coarser mesh of k-points may change the gradient by up to a quarter, or by 0.04 × 10²¹ V/m² where it is small.", "At N1 the asymmetry comes out as 0.00, and 14N's coupling and highest NQR line as 0.011 and 0.008 MHz. Only Vzz is given as a value, and it shows only that the gradient is near zero, since in a metal so small a one may be mostly the k-mesh's noise."]}, "run_times": {"this_property": ["r²SCAN single point with electric field gradients (15 atoms, 1,024 k-points): 15 s on 16 vCPUs (AMD EPYC).", "r²SCAN single point with electric field gradients (15 atoms, 8×8×8 k-mesh): 17 s on 4 vCPUs (AMD EPYC).", "r²SCAN single point (15 atoms, 8×8×8 k-mesh): 19 s on 4 vCPUs (AMD EPYC).", "Together these used 6.4 vCPU-minutes."]}}